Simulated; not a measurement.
{"formula": "ZrW6Mo5", "space_group": "Immm", "property": "electric field gradients and quadrupole couplings", "method": {"name": "r²SCAN", "program": "dft", "known_error": "In our tests on 74 crystals, 83 quadrupole couplings of various elements lay typically 10% from the measured ones, and within 25% four times in five, though small ones can be far off."}, "notes": ["The gradients are for atoms at rest. Vzz is the tensor's principal value of largest size. A coupling is the size of eQVzz/h, for the isotope's tabulated quadrupole moment Q (Stone, IAEA, INDC(NDS)-0833, 2021). A site's number counts its element's sites in the structure's order.", "Spin–orbit coupling is left out, which can move the gradients at and beside W. In our tests it moved some heavy elements' by next to nothing, and Bi's in Bi₂Se₃ by over half.", "We haven't compared a gradient at W1 and W2 with measurement, so the known error doesn't cover it."], "caution": "Some of these results are doubtful; see the notes after them.", "values": {"sites": {"Zr": {"Vzz_1e21_V_per_m2": -1.42, "asymmetry": 0.72, "isotope": "91Zr", "quadrupole_coupling_size_MHz": 6.05, "highest_NQR_line_MHz": 1.68}, "W1": {"Vzz_1e21_V_per_m2": 6.67, "asymmetry": 0.6}, "W2": {"Vzz_1e21_V_per_m2": 4.52, "asymmetry": 0.25}, "Mo1": {"Vzz_1e21_V_per_m2": -3.65, "asymmetry": 0.33, "Vzz_axis": "along b", "isotope": "95Mo", "quadrupole_coupling_size_MHz": 1.94, "highest_NQR_line_MHz": 0.57}, "Mo2": {"Vzz_1e21_V_per_m2": -0.46, "asymmetry": 0.41, "Vzz_axis": "along b", "isotope": "95Mo", "quadrupole_coupling_size_MHz": 0.246, "highest_NQR_line_MHz": 0.071}, "Mo3": {"Vzz_1e21_V_per_m2": 2.0, "asymmetry": 0.32, "Vzz_axis": "along b", "isotope": "95Mo", "quadrupole_coupling_size_MHz": 1.06, "highest_NQR_line_MHz": 0.313}}}, "structure": {"cell": {"a": 4.503, "b": 6.375, "c": 13.502}, "sites": [["Zr", "2a", 0, 0, 0], ["W", "4h", 0, 0.2432, 0.5], ["W", "8l", 0, 0.2534, 0.1696], ["Mo", "2d", 0.5, 0, 0.5], ["Mo", "4i", 0, 0, 0.3335], ["Mo", "4j", 0.5, 0, 0.1682]], "relaxed_in": "r²SCAN", "starting_structure": "a calculated one from the Alexandria database"}, "ground_state": {"method": "r²SCAN", "program": "dft", "energy_above_hull_meV_per_atom": 66, "magnetic_order": "none"}, "notes_on_the_results": {"notes": ["At Mo1, a coarser mesh of k-points changes the gradient by 9%.", "At Mo2, a coarser mesh of k-points changes the gradient by 7%.", "By Löwdin's projections, Mo1's d orbitals hold 5.29 electrons, and dxy + dx²−y² − (dxz + dyz)/2 − dz² is −0.05, with z along the axis of Vzz; Mo2's d orbitals hold 5.31 electrons, and dxy + dx²−y² − (dxz + dyz)/2 − dz² is 0.00, with z along the axis of Vzz; Mo3's d orbitals hold 5.29 electrons, and dxy + dx²−y² − (dxz + dyz)/2 − dz² is +0.02, with z along the axis of Vzz. These counts move charge from anions to cations, so they compare only between sites with like neighbours, and to about 0.03 electron. A positive imbalance makes Vzz more positive, but uneven p orbitals, which aren't counted, often outweigh it.", "At Zr, W1 and W2, a coarser mesh of k-points may change the gradient by up to a quarter, or by 0.04 × 10²¹ V/m² where it is small."]}, "run_times": {"this_property": ["r²SCAN single point with electric field gradients, 2 runs (12 atoms): 9 s (480 k-points) and 11 s (960 k-points) on 16 vCPUs (AMD EPYC).", "r²SCAN single point (12 atoms, 480 k-points): 20 s on 16 vCPUs (Intel Xeon).", "Together these used 11 vCPU-minutes."]}}